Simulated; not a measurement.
{"film": "amorphous In–Zn oxide (In:Zn = 1:2)", "defect": "an oxygen vacancy", "method": "Plane-wave PAW DFT in VASP 6.6.1, with the potentials In_d, Ga_d_GW, Zn, O and H, at 450 eV, in a periodic amorphous cell of about 72 metal atoms, made self-consistent at the one k-point (¼, ¼, ¼). Each run begins with a rough one in PBEsol, which in a charged cell gives a BRMIX warning, as it starts from neutral atoms. Every run is a single point at a structure that r²SCAN relaxed in our DFT code, in a cell that a learned potential had quenched. A defect's structure is a minimum from a search about one site. It needn't be the lowest there, nor its charge the stable one. The cell has one defect for about 100 O, and a uniform background cancels any charge. Its O are matched to the perfect film's by the least movement, which also names any vacant site, and a distance from the defect is from the nearest of that site and its H. The O K edge is the absorption of X-rays by one O's 1s electron, in the dipole approximation, as the mean of three polarisations. The cell is made self-consistent, without spin, with a whole 1s electron or half of one taken from that O and from the cell, in the meta-GGA r²SCAN or LAK. With that density held, the empty levels are found at four special k-points. A line's energy is its level, plus the cost in total energy of the whole hole in the same functional, plus one constant for each method, which puts crystalline ZnO's highest peak at 537.6 eV, the median of seven published spectra, which span 1.1 eV. Lines are Gaussians, 1 eV wide at half height, and there are no vibrations or excitations of a second electron. Everything is for 528 to 548 eV. The edge is where the cross-section first reaches 0.25 Mb, the mean energy is weighted by it, and a peak is a maximum that stands out by 3% of the highest. An initial-state shift is the depth of r²SCAN's 1s level with no hole, less the mean in the perfect cell. For that, the levels of the half of the atoms that lie furthest from the defect are aligned with the perfect cell's. The O is the hydroxyl's, or at a vacancy the one within 4 Å whose level the vacancy changes most, up or down. It's compared with the O at the same site of the perfect film. A film's spectrum would be the mean over all its O. In, Ga and Zn count as bonded to O within 2.65, 2.35 and 2.5 Å, and to H within 2.45, 2.2 and 2.25, and H to O within 1.3.", "film's_making": "The film is modelled by 7 cubic, periodic and stoichiometric cells of 156 atoms, with no surface and no hydrogen of their own. A learned potential cooled each from a melt, at 10 K/ps from 1,900 to 700 K, at no pressure. 1 more of this film's cells was dropped for beginning to crystallise. r²SCAN relaxed the cells to zero pressure, though a cube keeps a shear stress of about 1 GPa, and aged them: it put a vacancy (neutral, and +2) or a proton at each O, or a hydride beside each metal atom, relaxed, undid that and relaxed again, and kept any form that was over 0.04 eV lower with no O–O or metal–metal bond. A wider search can still find lower ones. A sputtered or ALD film isn't made so, and its structure may differ.", "known_errors": "At three sites in r²SCAN with a whole hole, a 3×3×3 mesh in place of the four k-points changed the cross-section by 1% on average, and moved the edge and peaks by at most 0.1 eV, though a faint peak can come or go. No larger cell was tried, and no second code has repeated a spectrum.", "lab_check": "Six measured peaks of crystalline β-Ga₂O₃, In₂O₃ and Mg(OH)₂ were compared with our nearest ones. On the scale that we had fixed beforehand, from the highest peaks of ZnO and MgO, r²SCAN's with a whole hole were 1.0 eV off on average, or 30% of the peaks' spacing, which misses our bar of 15%. That matched different peaks of MgO, so after seeing the spectra we set the scale here on ZnO alone. On it the miss is 0.5 eV (15%) with a whole hole in either functional, which is no fresh test. Half a hole does as well on the oxides, but gives no separate first peak in the hydroxide. The heights weren't checked, and we found no measured spectrum of a film like these or of a defect.", "series": "O K edges: oxygen vacancies in amorphous In–Zn oxide (In:Zn = 1:2)", "cell": {"name": "cell 3, site 136", "atoms_with_no_defect": "In24 Zn48 O84", "side_Å": 12.44, "film's_density_g/cm³": 6.17}, "charge": "0", "metals_about_the_vacant_site_in_the_perfect_film": "In2Zn2", "atoms_within_4_Å_of_the_defect_or_described_below,_by_their_numbers_in_this_cell,_xyz_in_Å": "the vacant site: 0.00 0.00 0.00; Zn 36: -0.05 0.29 -1.68; In 20: 0.52 -2.00 0.21; In 16: 0.87 1.02 1.62; O 93: 1.86 -0.99 1.58; O 82: -1.55 1.59 -1.49; Zn 67: -2.38 1.32 0.30; O 151: -1.22 1.66 1.81; O 140: -1.56 -2.50 -0.33; O 149: 1.80 0.54 -2.50; O 103: -0.34 -1.18 -2.97; Zn 58: 2.57 1.68 -1.09; O 123: 1.13 3.00 -0.98; Zn 27: -3.06 -1.27 -0.64; O 95: 2.88 1.57 0.84; O 81: -3.25 -0.25 1.02; O 111: 1.04 -3.12 -1.50; Zn 38: -0.77 3.36 -1.28; Zn 46: 1.73 -1.57 -3.04; O 83: 0.81 0.56 3.74; O 74: 3.64 -1.12 -1.02", "about_this_form": ["In r²SCAN this form's highest filled level lies over the conduction edge or within 0.3 eV of it, so in a larger cell the band may take its electrons."], "O": "atom 151", "is": "the most changed O within 4 Å", "neighbours_(and_how_many_O_each_metal_has)": "Zn at 1.93 Å (4 O), Zn at 1.97 Å (4 O), Zn at 1.97 Å (4 O), In at 2.20 Å (5 O)", "from_the_defect_Å": 2.74, "in_the_perfect_film": "Zn at 1.93 Å (4 O), Zn at 1.93 Å (4 O), Zn at 1.94 Å (4 O), In at 2.22 Å (6 O)", "moved_from_there_Å": 0.12, "initial-state_shift_in_r²SCAN_eV": 0.32, "of_which_the_change_from_the_perfect_film_eV": 0.36, "absorption_in_the_perfect_film": {"cross-section_in_Mb_at_every_0.5_eV_from_528_eV": {"r²SCAN, whole hole": "0.00 0.00 0.00 0.00 0.00 0.01 0.03 0.10 0.22 0.38 0.55 0.71 0.83 0.83 0.78 0.85 0.86 0.75 0.71 0.79 0.77 0.74 0.81 0.83 0.75 0.65 0.58 0.53 0.44 0.37 0.37 0.42 0.46 0.43 0.38 0.36 0.36 0.35 0.33 0.31 0.28", "r²SCAN, half a hole": "0.00 0.00 0.00 0.00 0.01 0.04 0.09 0.17 0.27 0.38 0.51 0.68 0.80 0.78 0.81 0.90 0.86 0.78 0.82 0.91 0.91 0.93 0.97 0.96 0.90 0.84 0.81 0.69 0.55 0.50 0.53 0.57 0.55 0.50 0.46 0.45 0.43 0.42 0.38 0.34 0.33", "LAK, whole hole": "0.00 0.00 0.00 0.00 0.00 0.01 0.04 0.11 0.23 0.40 0.57 0.72 0.83 0.81 0.78 0.84 0.82 0.71 0.68 0.75 0.73 0.72 0.78 0.78 0.70 0.63 0.57 0.52 0.43 0.36 0.36 0.41 0.44 0.41 0.37 0.36 0.36 0.34 0.33 0.30 0.27"}, "peaks_in_eV_(and_Mb)": {"r²SCAN, whole hole": "534.2 (0.85), 535.8 (0.88), 537.6 (0.80), 539.3 (0.84), 544.0 (0.46)", "r²SCAN, half a hole": "535.6 (0.90), 539.2 (0.97), 543.5 (0.57)", "LAK, whole hole": "534.1 (0.83), 535.7 (0.85), 537.6 (0.76), 539.2 (0.80), 544.0 (0.44)"}, "edge_eV": {"r²SCAN, whole hole": 532.11, "r²SCAN, half a hole": 531.91, "LAK, whole hole": 532.05}, "mean_energy_eV": {"r²SCAN, whole hole": 538.85, "r²SCAN, half a hole": 539.12, "LAK, whole hole": 538.8}}, "absorption_with_the_defect": {"cross-section_in_Mb_at_every_0.5_eV_from_528_eV": {"r²SCAN, whole hole": "0.00 0.00 0.00 0.00 0.00 0.02 0.08 0.20 0.36 0.48 0.55 0.64 0.76 0.81 0.80 0.82 0.85 0.82 0.83 0.85 0.77 0.72 0.73 0.70 0.63 0.57 0.52 0.48 0.40 0.33 0.32 0.35 0.38 0.38 0.35 0.35 0.38 0.39 0.39 0.36 0.31", "r²SCAN, half a hole": "0.00 0.00 0.00 0.01 0.03 0.09 0.19 0.34 0.45 0.48 0.52 0.63 0.74 0.82 0.84 0.87 0.87 0.90 0.99 1.00 0.94 0.93 0.92 0.85 0.77 0.72 0.70 0.61 0.48 0.42 0.43 0.47 0.46 0.41 0.41 0.43 0.44 0.46 0.43 0.36 0.34", "LAK, whole hole": "0.00 0.00 0.00 0.00 0.01 0.03 0.09 0.22 0.37 0.49 0.56 0.65 0.75 0.79 0.78 0.80 0.84 0.80 0.80 0.80 0.72 0.69 0.70 0.66 0.59 0.54 0.50 0.47 0.39 0.32 0.31 0.33 0.37 0.37 0.34 0.35 0.38 0.39 0.39 0.35 0.30"}, "peaks_in_eV_(and_Mb)": {"r²SCAN, whole hole": "536.0 (0.85), 537.4 (0.85), 544.2 (0.39), 546.8 (0.40)", "r²SCAN, half a hole": "537.3 (1.01), 543.7 (0.47), 546.5 (0.46)", "LAK, whole hole": "536.0 (0.84), 544.2 (0.38), 546.8 (0.39)"}, "edge_eV": {"r²SCAN, whole hole": 531.64, "r²SCAN, half a hole": 531.19, "LAK, whole hole": 531.61}, "mean_energy_eV": {"r²SCAN, whole hole": 538.68, "r²SCAN, half a hole": 538.77, "LAK, whole hole": 538.63}}, "change_from_the_perfect_film_eV": {"edge": {"r²SCAN, whole hole": -0.47, "r²SCAN, half a hole": -0.72, "LAK, whole hole": -0.44}, "mean energy": {"r²SCAN, whole hole": -0.18, "r²SCAN, half a hole": -0.35, "LAK, whole hole": -0.17}}, "run_times": ["r²SCAN ground state, with core levels and field gradients, in VASP, 2 runs (155 to 156 atoms): 632 to 725 s each on 16 vCPUs (AMD EPYC).", "r²SCAN single point with a core hole, and its absorption at that density, in VASP, 2 runs (155 to 156 atoms): 1,216 to 1,531 s each on 16 vCPUs (Intel Xeon).", "r²SCAN single point with half a core hole, and its absorption at that density, in VASP, 2 runs (155 to 156 atoms): 1,536 to 1,710 s each on 16 vCPUs (AMD EPYC, Intel Xeon).", "LAK single point with a core hole, and its absorption at that density, in VASP, 2 runs (155 to 156 atoms): 1,394 to 1,421 s each on 16 vCPUs (AMD EPYC, Intel Xeon).", "LAK ground state, with core levels and field gradients, in VASP, 2 runs (155 to 156 atoms): 799 to 844 s each on 16 vCPUs (Intel Xeon)."]}